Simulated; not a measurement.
{"formula": "K2SnO2", "space_group": "P2_12_12_1", "property": "dielectric response", "method": {"name": "r²SCAN perturbation theory, at 0 K", "program": "dft", "known_error": "In our tests against measurements, in r²SCAN, electronic permittivities of main-group and closed-shell compounds were typically 4% too high (65 crystals), and static ones under 20 were 4% off (85, mostly measured at room temperature)."}, "notes": ["The indices and the reflectance, at normal incidence, hold well below the gap and above the vibrations, and the polarisability is by Clausius and Mossotti's relation. A single permittivity is a mean over directions, and the single index and the reflectance follow from the mean electronic permittivity. The principal indices are listed lowest first, and the birefringence is their spread.", "Tensors have x along a and y in the plane of a and b, and a Born tensor is that of the atom at its site's listed position, with a row for each direction of the field. An element's sites are numbered in the structure's order.", "The listed frequencies are harmonic, at Γ and transverse, with each degenerate set given once. Stability away from Γ wasn't calculated.", "The static permittivity is for a cell that keeps its shape, so it leaves out any part from a piezoelectric strain.", "The values leave out spin–orbit coupling.", "The remaining notes are on the crystal's structure and ground state.", "The gap in r²SCAN is typically 20 to 30% too narrow, by our tests."], "values": {"static_permittivity": 8.45, "electronic_permittivity": 3.51, "ionic_permittivity": 4.93, "refractive_index": 1.87, "principal_refractive_indices": [1.849, 1.877, 1.898], "birefringence": 0.049, "reflectance_below_the_gap": 0.093, "electronic_polarisability_Å3_per_formula_unit": 11.8, "static_permittivity_tensor": [[9.55, 0, 0], [0, 9.32, 0], [0, 0, 6.47]], "electronic_permittivity_tensor": [[3.52, 0, 0], [0, 3.6, 0], [0, 0, 3.42]], "born_charges_e": [{"site": "K1", "mean": 1.21, "tensor": [[1.04, 0.01, 0.01], [0.05, 1.15, 0.04], [0.08, 0.04, 1.43]]}, {"site": "K2", "mean": 1.12, "tensor": [[1.16, 0, 0.02], [0.04, 1.34, -0.02], [0, 0, 0.87]]}, {"site": "Sn", "mean": 1.71, "tensor": [[2.19, -0.18, -0.31], [0.25, 1.6, -0.1], [0.14, -0.03, 1.35]]}, {"site": "O1", "mean": -1.94, "tensor": [[-1.42, -0.02, 0.04], [0.06, -2.27, 0.95], [-0.13, 0.45, -2.15]]}, {"site": "O2", "mean": -2.1, "tensor": [[-2.97, -1.02, 0.82], [-0.81, -1.82, 0.8], [0.19, 0.38, -1.5]]}], "infrared_active_frequencies_cm-1": [46, 54, 68, 75, 75, 85, 97, 99, 102, 103, 114, 119, 123, 130, 134, 135, 145, 151, 156, 162, 167, 170, 179, 181, 193, 204, 207, 244, 244, 266, 304, 323, 327, 329, 385, 397, 489, 509, 514, 569, 597, 619], "permittivity_that_each_adds": [0.0, 0.86, 0.14, 0.0, 0.02, 0.55, 0.12, 0.19, 0.04, 0.01, 0.02, 0.02, 0.01, 0.03, 0.39, 0.01, 0.05, 0.1, 0.03, 0.07, 0.01, 0.0, 0.31, 0.11, 0.0, 0.36, 0.02, 0.01, 0.03, 0.09, 0.18, 0.17, 0.04, 0.01, 0.07, 0.1, 0.36, 0.03, 0.29, 0.0, 0.09, 0.0], "other_optical_frequencies_cm-1": [41, 64, 77, 81, 101, 117, 130, 144, 173, 181, 264, 296, 331, 488, 563], "highest_polar_longitudinal_frequency_cm-1": 624}, "structure": {"cell": {"a": 5.574, "b": 7.226, "c": 10.799}, "sites": [["K", "4a", -0.0007, 0.1367, 0.2372], ["K", "4a", 0.0068, 0.1129, 0.9176], ["Sn", "4a", 0.0092, 0.608, 0.94], ["O", "4a", 0.0132, 0.4091, 0.0694], ["O", "4a", 0.1308, 0.3159, 0.4487]], "relaxed_in": "r²SCAN", "starting_structure": "a calculated one from the Materials Cloud three-dimensional crystals database, as copied in the data set Massive Atomic Diversity"}, "ground_state": {"method": "r²SCAN", "program": "dft", "energy_above_hull_meV_per_atom": 0, "magnetic_order": "none"}, "notes_on_the_results": {"notes": ["Of the 4.93 that the ions add to the mean permittivity, 0.86 comes from the vibration at 54 cm⁻¹ (kinetic energy 48% K, 40% Sn and 12% O) and 0.55 from that at 85 cm⁻¹ (51% K, 35% Sn and 14% O). The polar vibrations' mean frequency, weighted by what each adds and taken over inverse squares, is 98 cm⁻¹.", "The lowest optical vibration's kinetic energy is 65% Sn, 20% K and 15% O, and the highest one's 93% O."]}, "run_times": {"this_property": ["r²SCAN DFPT Γ-point phonons, permittivity and Born charges with their ground state (20 atoms, 36 k-points, further k-points of its own for the field's response): 6 s on one H100 GPU."]}}